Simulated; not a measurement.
{"formula": "ZrSe2", "space_group": "R-3m", "property": "phonon spectrum", "method": {"name": "harmonic phonons by finite displacements in r²SCAN+rVV10", "program": "The DFT code for the forces and phonopy 4.13 for the interpolation, with our own scripts for the force constants and sums", "known_error": "In our tests of r²SCAN on insulators without moments, the highest optical frequency at Γ, without any longitudinal shift, was typically 1.3% from the measured one (91 crystals) and the entropy at 298 K 1.2% (62), with nine in ten within about 6 and 4%, but one soft polar mode was 30% too low."}, "notes": ["The force constants are from frozen waves at 8 distinct wavevectors, on a superlattice that is at least 15 Å across.", "The LO–TO splitting is from Born charges and ε∞ found by perturbation theory with r²SCAN.", "The optical frequencies at Γ are without the shift of the longitudinal modes.", "The sums over the modes are given whether or not the crystal survives to each temperature, and leave out anharmonicity and thermal expansion.", "An instability between the calculated wavevectors could be missed, as could a weak one to a uniform strain.", "The Debye temperature is that of a Debye spectrum with the same mean frequency, and can lie far from the usual one, which rests on the sound waves.", "The dispersion's lines are in the reciprocal axes of the conventional cell, and run from Γ up to the wave that doubles the primitive cell. A point with * is interpolated, which is least sure for the lowest branches, and can make a real mode imaginary. At ζ = 0 the longitudinal modes have their shift for that direction.", "Wavevectors q are in the reciprocal axes of the conventional cell."], "caution": "The crystal's structure or ground state is in some doubt; see the notes after the results.", "structure": {"cell": {"a": 3.792, "c": 19.047}, "sites": [["Zr", "3a", 0, 0, 0], ["Se", "6c", 0, 0, 0.2511]], "relaxed_in": "r²SCAN+rVV10", "starting_structure": "a calculated one from the Alexandria database"}, "values": {"has_imaginary_modes": false, "highest_frequency_cm-1": 264, "optical_frequencies_at_gamma_cm-1": [114, 114, 148, 148, 195, 250], "highest_longitudinal_frequency_at_gamma_cm-1": 263, "frequencies_at_zone_boundary_cm-1": {"q = (0, 0, 3/2)": [14, 14, 44, 116, 116, 147, 147, 190, 264], "q = (0, 1/2, 1)": [59, 91, 116, 131, 144, 164, 174, 194, 260], "q = (1/2, 0, 1/2)": [61, 91, 116, 132, 145, 169, 174, 192, 255]}, "dispersion_cm-1": {"(ζ, 0, 0)": {"ζ = 0": [0, 0, 0, 114, 148, 148, 195, 242, 250], "ζ = 3/8*": [54, 82, 119, 127, 148, 165, 186, 189, 257], "ζ = 3/4": [44, 65, 102, 123, 145, 160, 186, 220, 240], "ζ = 9/8*": [40, 41, 61, 117, 145, 152, 188, 200, 252], "ζ = 3/2": [59, 91, 116, 131, 144, 164, 174, 194, 260]}, "(ζ, ζ, 0)": {"ζ = 0": [0, 0, 0, 114, 148, 148, 195, 242, 250], "ζ = 1/6*": [41, 79, 112, 137, 145, 164, 185, 216, 244], "ζ = 1/4": [56, 110, 134, 147, 148, 171, 186, 205, 240], "ζ = 1/3*": [56, 133, 135, 147, 150, 169, 191, 225, 225], "ζ = 1/2": [59, 91, 116, 131, 144, 164, 174, 194, 260]}, "(0, 0, ζ)": {"ζ = 0": [0, 0, 0, 114, 114, 148, 148, 195, 263], "ζ = 3/8*": [6, 6, 16, 114, 114, 148, 148, 194, 263], "ζ = 3/4*": [10, 10, 30, 115, 115, 147, 147, 192, 263], "ζ = 9/8*": [13, 13, 40, 116, 116, 147, 147, 191, 263], "ζ = 3/2": [14, 14, 44, 116, 116, 147, 147, 190, 264]}}, "density_of_states": {"bin_width_cm-1": 20, "percent_of_modes": [0, 2, 11, 3, 5, 6, 13, 17, 10, 14, 4, 4, 9, 0]}, "mean_frequency_cm-1": 147, "mean_frequency_by_element_cm-1": {"Zr": 148, "Se": 147}, "debye_temperature_of_the_mean_frequency_K": 283, "widest_gap_cm-1": 0, "zero_point_energy_meV_per_atom": 27.4, "vibrational_free_energy_meV_per_atom": {"50 K": 27, "100 K": 22, "200 K": 0, "298 K": -33, "600 K": -177, "1000 K": -428}, "vibrational_entropy_J_per_K_mol_atoms": {"50 K": 4.6, "100 K": 13.5, "200 K": 27.5, "298 K": 36.8, "600 K": 53.7, "1000 K": 66.4}, "isochoric_heat_capacity_J_per_K_mol_atoms": {"50 K": 8.3, "100 K": 17.2, "200 K": 22.5, "298 K": 23.8, "600 K": 24.6, "1000 K": 24.8}, "isochoric_specific_heat_at_298_K_J_per_g_K": 0.286, "mean_on_site_force_constant_N_per_m": {"Zr": 147, "Se": 112}, "rms_displacement_along_one_axis_at_298_K_Å": {"Zr": 0.11, "Se": 0.102}, "rms_displacement_along_one_axis_at_0_K_Å": {"Zr": 0.043, "Se": 0.043}, "rms_displacement_by_axis_at_298_K_Å": {"Zr": {"c": 0.144, "perpendicular to c": 0.089}, "Se": {"c": 0.112, "perpendicular to c": 0.097}}}, "ground_state": {"method": "r²SCAN+rVV10", "program": "dft", "energy_above_hull_meV_per_atom": 10, "magnetic_order": "none"}, "notes_on_the_results": {"notes": ["The zone's boundary is listed only where a wave doubles the cell. The softest mode there has 62% of its kinetic energy on Se and 38% on Zr, and moves the atoms mostly perpendicular to c.", "The spectrum has no gap wider than 6 cm⁻¹.", "The remaining notes are on the crystal's structure and ground state.", "The crystal lies 10 meV per atom above another structure of this formula, one from the Materials Project in space group P-3m1.", "At its size, the gap in r²SCAN+rVV10 is typically 20 to 40% too narrow, by our tests, and can be under half the real one."]}, "run_times": {"this_property": ["r²SCAN+rVV10 single point, 5 runs (3 atoms, 864 k-points): 10 to 51 s each on 4 vCPUs (AMD EPYC), summing to 2.7 min.", "r²SCAN+rVV10 single point, 22 runs: from 17 s (6 atoms, 432 k-points) to 41 s (12 atoms, 216 k-points) on 16 vCPUs (AMD EPYC), summing to 11 min.", "r²SCAN DFPT permittivity and Born charges with their ground state (3 atoms, 256 k-points, 864-point k-mesh for the density and further k-points of its own for the field's response): 36 s on 4 vCPUs (AMD EPYC).", "phonopy, phonon spectrum and thermal properties from given force constants (3 atoms): 1 s on 4 vCPUs (Intel Xeon).", "phonopy, phonon density of states from given force constants (3 atoms): 1 s on 4 vCPUs (Intel Xeon).", "phonopy, phonon dispersion from given force constants (3 atoms): 2 s on 4 vCPUs (Intel Xeon).", "Together these used 3.0 vCPU-hours."]}}